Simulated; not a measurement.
{"formula": "CsC2AsH6Se2", "space_group": "C2/c", "property": "Bader charges", "method": {"name": "r²SCAN, with Bader's analysis of the density", "program": "our DFT code", "known_error": "In our tests on over 100 crystals, our DFT code's and VASP's mean charges of an element differed by 0.01 e in the median, and by about 0.3 e at most, in perchlorates, where our DFT code's match a calculation with all the electrons."}, "notes": ["A Bader charge is not an oxidation state: in a salt it's usually smaller, and in an alloy it also counts how the atoms share the space.", "Our own script averages the atoms' charges, and gives any maximum of the density on a bond between two like atoms of a non-metal or metalloid to those atoms.", "The remaining notes are on the crystal's structure and ground state.", "The gap in r²SCAN is typically 20 to 30% too narrow, by our tests."], "values": {"mean_charges_e": {"Cs": 0.83, "C": -0.4, "As": 1.06, "H": 0.06, "Se": -0.73}, "mean_basin_volumes_Å3": {"Cs": 42.4, "C": 13.1, "As": 15.6, "H": 7.3, "Se": 45.4}}, "structure": {"cell": {"a": 9.955, "b": 10.143, "c": 9.826, "beta": 116.33}, "sites": [["Cs", "4e", 0, 0.1084, 0.25], ["C", "8f", 0.1338, 0.4451, 0.9064], ["As", "4e", 0, 0.6729, 0.25], ["H", "8f", 0.0676, 0.4812, 0.4304], ["H", "8f", 0.1996, 0.3876, 1.0081], ["H", "8f", 0.2058, 0.4925, 0.8636], ["Se", "8f", 0.137, 0.2102, 0.6574]], "relaxed_in": "r²SCAN", "starting_structure": "a measured one from the Crystallography Open Database"}, "ground_state": {"method": "r²SCAN", "program": "our DFT code", "energy_above_hull_meV_per_atom": 70, "magnetic_order": "none"}, "run_times": {"this_property": ["Our DFT code, r²SCAN single point with Bader charges (24 atoms, 96 k-points): 12 s on 16 vCPUs (AMD EPYC)."]}}